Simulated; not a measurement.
{"formula": "Ca3Fe2Mo2O12", "space_group": "P1", "property": "effective masses", "method": {"name": "r²SCAN+U without spin–orbit coupling or phonons, as the bare bands' conductivity masses, averaged over each edge's carriers at 300 K", "program": "The DFT code and BoltzTraP2 26.3.1"}, "notes": ["A carrier's mass is the harmonic mean over directions.", "The distance to the next band is the least at one k-point, among the states within 0.1 eV of the edge.", "The moments are held in their order, which a real crystal may have lost at 300 K. Another order, even of nearly the same energy, can halve or double a heavy mass.", "These masses can depend strongly on the U, and with the same U two codes differed by a quarter in one of our tests. Real carriers in such a crystal may hop as small polarons, which are left out.", "The remaining notes are on the crystal's structure and ground state.", "In our tests on oxides, the gap in r²SCAN with a U missed measured ones by 0.5 eV on average, and was about as often too wide as too narrow.", "r²SCAN+U can choose the wrong magnetic order, or give one to a crystal that really has none."], "caution": "Some of these results are doubtful; see the notes after them.", "structure": {"cell": {"a": 5.351, "b": 5.462, "c": 7.679, "alpha": 89.8, "beta": 89.77, "gamma": 89.8}, "sites": [["Ca", "1a", 0, 0, 0], ["Ca", "1a", 0.0155, 0.0912, 0.4982], ["Ca", "1a", 0.4937, 0.6022, 0.498], ["Fe", "1a", 0.004, 0.5546, 0.2536], ["Fe", "1a", 0.502, 0.0622, 0.7427], ["Mo", "1a", 0.0006, 0.5444, 0.7623], ["Mo", "1a", 0.5115, 0.0613, 0.2349], ["O", "1a", 0.0785, 0.5573, 0.9915], ["O", "1a", 0.2119, 0.8288, 0.7073], ["O", "1a", 0.2216, 0.8461, 0.2855], ["O", "1a", 0.2877, 0.341, 0.6923], ["O", "1a", 0.3052, 0.3264, 0.2998], ["O", "1a", 0.4289, 0.0713, 0.003], ["O", "1a", 0.5842, 0.0267, 0.4927], ["O", "1a", 0.7156, 0.7765, 0.2106], ["O", "1a", 0.7312, 0.7516, 0.7804], ["O", "1a", 0.8055, 0.2444, 0.2138], ["O", "1a", 0.823, 0.2443, 0.7802], ["O", "1a", 0.9215, 0.5286, 0.5011]], "relaxed_in": "r²SCAN+U (U = 2.5 eV on Fe and 2.7 eV on Mo)", "starting_structure": "a calculated one from the Alexandria database"}, "values": {"electron_mass_mₑ": 2.3, "electron_masses_by_direction_mₑ": {"at 6° from [111]": 1.1, "at 14° from [01−1]": 3.8, "at 17° from [1−10]": 8.5}, "electron_density_of_states_mass_mₑ": 4.6, "effective_density_of_conduction_states_at_300_K_per_cm3": 2.4e+20, "distance_to_the_next_conduction_band_of_its_spin_eV": 0.02, "hole_mass_mₑ": 7.9, "hole_masses_by_direction_mₑ": {"at 10° from [1−10]": 4.8, "at 9° from the normal to the ab plane": 8.7, "at 6° from [110]": 17}, "hole_density_of_states_mass_mₑ": 7.8, "effective_density_of_valence_states_at_300_K_per_cm3": 5.5e+20, "distance_to_the_next_valence_band_of_its_spin_eV": 0.02}, "ground_state": {"method": "r²SCAN+U", "program": "dft", "energy_above_hull_meV_per_atom": 101, "magnetic_order": "antiferromagnetic"}, "notes_on_the_results": {"notes": ["The magnetic cell is twice as large as the crystal's primitive cell. That folds the bands, so the next band can be the same one, brought from another wavevector."], "on_the_method": {"known_error": "We have no test on magnets or on bands as narrow as its holes', whose masses depend strongly on the functional and the U, and whose real carriers often hop as small polarons."}}, "run_times": {"this_property": ["r²SCAN+U single point with band energies, 7 runs (38 atoms, 96 k-points, spin-polarised): from 2.5 min (bands at 68 k-points) to 6.5 min (bands at 308 k-points) on 16 vCPUs (AMD EPYC), summing to 35 min.", "BoltzTraP2, band interpolation and Boltzmann transport (38 atoms, 26 bands, 608 irreducible k-points): 13 s on 4 vCPUs (AMD EPYC).", "Together these used 9.2 vCPU-hours."]}}